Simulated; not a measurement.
{"formula": "Li2CdSiS4", "space_group": "Pmn2_1", "property": "point defect", "of": {"defect": "Si on Li's site"}, "method": {"name": "HSE06 supercell at one k-point, with the atoms held where r²SCAN left them after a search in PBEsol, and corrected for its size", "program": "VASP 6.6.1, with our DFT code for the band gap and the permittivities, and pydefect 0.10.1 for the correction"}, "notes": ["Charges from +3 to −1 were calculated, in a supercell of 64 atoms whose images lie 12.0 Å apart. There, at one mean-value k-point, away from Γ, VASP relaxed 21 defect structures with PBEsol, and then, with r²SCAN, the best at each charge that the defect held. A relaxation stops, often at its first step in the second functional, once it is predicted to gain under 4 meV more in the first or 8 meV in the second, and that gain is counted. One that runs out of steps may have up to 50 meV left. The size correction (after Kumagai and Oba) uses a static permittivity of 6.3 to 8.1 by axis.", "Only the nearest neighbours are listed, so longer bonds may be left out.", "The remaining notes are on the crystal's structure and ground state.", "The gap in r²SCAN is typically 20 to 30% too narrow, by our tests."], "caution": "Some of these results are doubtful; see the notes after them.", "values": {"host_band_gap_eV": 3.87, "stable_charges": [3, 1, 0, -1], "transition_levels": [{"charges": "+3/+1", "above_valence_band_eV": 1.69, "below_conduction_band_eV": 2.18}, {"charges": "+1/0", "above_valence_band_eV": 2.96, "below_conduction_band_eV": 0.9}, {"charges": "0/-1", "above_valence_band_eV": 3.13, "below_conduction_band_eV": 0.74}]}, "structure": {"cell": {"a": 7.662, "b": 6.801, "c": 6.342}, "sites": [["Li", "4b", 0.2457, 0.1702, 0], ["Cd", "2a", 0, 0.3554, 0.4998], ["Si", "2a", 0, 0.6756, 1.0006], ["S", "2a", 0, 0.3761, 0.903], ["S", "2a", 0, 0.6947, 0.3361], ["S", "4b", 0.223, 0.8282, 0.8825]], "relaxed_in": "r²SCAN", "starting_structure": "a calculated one from the Open Quantum Materials Database"}, "ground_state": {"method": "r²SCAN", "program": "our DFT code", "energy_above_hull_meV_per_atom": 0, "magnetic_order": "none"}, "notes_on_the_results": {"notes": ["VASP then ran HSE06 on five of the defect's structures and on the perfect cell, with the atoms held. Those are the states that were stable in r²SCAN or might become so, and the hybrid hasn't tested any other charge. The valence-band top is the perfect cell's highest level, moved by r²SCAN's step from its k-point to the true top, and the gap of 3.9 eV is HSE06's by our DFT code.", "As the Fermi level rises through the gap, the defect's charge goes from +3 to +1, then 0, then −1. (+3/+1) lies 1.69 eV above the valence-band top and 2.18 eV below the conduction-band bottom. It takes more than one electron at once (negative U), and there the charge +2 lies 0.20 eV higher. (+1/0) lies 2.96 eV above the valence-band top and 0.90 eV below the conduction-band bottom. (0/−1) lies 3.13 eV above the valence-band top and 0.74 eV below the conduction-band bottom.", "Counting from the valence-band top, the study from r²SCAN's energies, in the same gap, has (+3/+1) at 1.70 eV; (+1/0) at 2.86 eV; (0/−1) at 3.13 eV.", "At a charge of +3, it has 4 S at 2.18 Å, where Li had 4 S at 2.39 to 2.45 Å. At a charge of +1, it has 3 S at 2.35 to 2.41 Å, where Li had 4 S at 2.39 to 2.45 Å (of which 1 S is now 2.90 Å away), and lies 0.3 Å off the site. At a charge of 0, with one unpaired electron and 45% of the atoms' spin on one Si, it has 3 S at 2.33 to 2.64 Å and 1 Cd at 2.70 Å, where Li had 4 S at 2.39 to 2.45 Å (of which 1 S is now 3.36 Å away), and lies 1.1 Å off the site. At a charge of −1, it has 3 S at 2.38 to 2.81 Å and 1 Cd at 2.62 Å, where Li had 4 S at 2.39 to 2.45 Å (of which 1 S is now 3.32 Å away), and lies 1.1 Å off the site, and one Cd atom has moved 0.7 Å off its site.", "The charge 0 is stable by only 0.08 eV, which is within this method's error, so it may not be stable at all. HSE06 often makes so wide a gap too narrow, by a few tenths of an eV or, in the widest, by over 2 eV, so levels may lie further from one edge or both than is given, and one just inside the true gap may be missed."], "on_the_method": {"known_error": "This sort of defect wasn't checked systematically, but donors' levels deeper than 0.1 eV were 0.3 eV from measured ones on average, and anion vacancies' 0.5 eV."}}, "run_times": {"this_property": ["Our DFT code, r²SCAN single point (16 atoms, 36 k-points): 9 s on 4 vCPUs (AMD EPYC 9R45).", "Our DFT code, HSE06 single point with band energies (16 atoms, 3×3×3 k-mesh, bands at 2 k-points): 56 s on 16 vCPUs (AMD EPYC).", "Our DFT code, r²SCAN single point with band energies (16 atoms, 64 k-points, bands at 4 k-points): 23 s on 4 vCPUs (AMD EPYC).", "Our DFT code, r²SCAN DFPT Γ-point phonons, permittivity and Born charges with their ground state (16 atoms, 36 k-points, further k-points of its own for the field's response): 6 s on one H100 GPU.", "pydefect, finite-size charge corrections, 26 runs: 1 to 3 s each on 4 vCPUs (AMD EPYC), summing to 51 s.", "Its runs, timed or not, include those on the perfect crystal, and the semilocal search for the defect's structures."]}}